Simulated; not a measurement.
{"formula": "PrHo3S6", "space_group": "P2_1/m", "property": "surface energy and band edges", "of": {"face": "(3 0 -1)", "termination": "S, with 2 S at 0.16 Å beneath it as cut"}, "method": {"name": "r²SCAN on a slab, with HSE06 for the band edges that are marked so", "program": "our DFT code", "known_error": "In our tests on ten faces, ionisation energies were on average 0.4 eV off in HSE06 and 0.8 in r²SCAN, and up to 1.1 and 1.7 too low (MgO), and seven faces' affinities 0.3 and 0.4 eV off on average, and up to 0.9 and 1.2; the surface energy is untested."}, "notes": ["The band edges are the crystal's own, and leave out the face's states in the gap.", "The cut breaks 7.8 Ho–S (2.70 to 2.91 Å) and 4.7 Pr–S (3.00 to 3.04 Å) bonds per nm², for the two new faces together.", "The slab is bare and stoichiometric. A learned potential (PET-OMat) chose its cut and starting positions, from which r²SCAN relaxed it, with its middle held. A reconstruction may have been missed.", "The remaining notes are on the crystal's structure and ground state.", "Pr and Ho are calculated as trivalent, with their 4f electrons held in the core, so those moments and levels are left out. Their PAW files are pslibrary's, regenerated with an added f projector that was set by agreement with VASP.", "The gap in r²SCAN is typically 20 to 30% too narrow, by our tests."], "caution": "Some of these results are doubtful; see the notes after them.", "structure": {"cell": {"a": 11.043, "b": 3.979, "c": 11.321, "beta": 108.8}, "sites": [["Pr", "2e", 0.0497, 0.25, 0.1954], ["Ho", "2e", 0.1615, 0.25, 0.5871], ["Ho", "2e", 0.4421, 0.25, 0.3328], ["Ho", "2e", 0.6797, 0.25, 0.0019], ["S", "2e", 0.1195, 0.25, 0.9635], ["S", "2e", 0.3943, 0.25, 0.558], ["S", "2e", 0.4778, 0.25, 0.1115], ["S", "2e", 0.7332, 0.25, 0.7715], ["S", "2e", 0.8024, 0.25, 0.2514], ["S", "2e", 0.918, 0.25, 0.5928]], "relaxed_in": "r²SCAN", "starting_structure": "a calculated one from the Materials Project", "slab": {"atoms": 100, "thickness_A": 18.4, "surface_cell": {"a": 3.98, "b": 32.15, "gamma": 90.0}}}, "values": {"surface_energy_J_per_m2": 0.68, "ionisation_energy_eV": 6.33, "electron_affinity_eV": 5.01, "ionisation_energy_hse06_eV": 6.69, "electron_affinity_hse06_eV": 4.9, "gap_at_face_eV": 0.63, "filled_surface_states_above_valence_top_eV": 0.51, "empty_surface_states_below_conduction_bottom_eV": 0.18, "tensile_surface_stress_averaged_over_directions_N_per_m": 1.1, "outer_atoms_move_out_from_slab_middle_A": {"S": -0.13}}, "ground_state": {"method": "r²SCAN", "program": "our DFT code", "energy_above_hull_meV_per_atom": 0, "magnetic_order_without_4f_moments": "none"}, "notes_on_the_results": {"notes": ["The surface stress isn't converged with thickness: a thinner slab gives 1.4 N/m.", "The band edges leave out the 4f levels of Pr and Ho, which may really lie in the gap and set the ionisation energy or the affinity."]}, "run_times": {"this_property": ["The learned potential PET-OMat, first guess at the structure, which DFT may not use (20 atoms): 8 s on 4 vCPUs (Intel Xeon).", "The learned potential PET-OMat, screening and relaxations of candidate slabs, 3 runs (at most 128 atoms): from 46 s (1 face) to 5.3 min (13 faces) on 16 vCPUs, summing to 7.5 min.", "Our DFT code, r²SCAN relaxation in a fixed cell, 6 runs (cell with vacuum): from 21 s (20 atoms, 10 k-points, 5 steps) to 5.4 min (100 atoms, 5 k-points, 7 steps) on 16 vCPUs, summing to 8.5 min.", "Our DFT code, r²SCAN single point, 7 runs: from 23 s (60 atoms, 5 k-points, cell with vacuum) to 1.9 min (100 atoms, 8 k-points, cell with vacuum) on 16 vCPUs (Intel Xeon), summing to 4.7 min.", "Our DFT code, r²SCAN single point, 7 runs (20 atoms): from 26 s to 72 s (both of those: 12 k-points, cell with vacuum) on 4 vCPUs (Intel Xeon), summing to 5.4 min.", "Our DFT code, r²SCAN single point with band energies, 3 runs (cell with vacuum): from 54 s (40 atoms, 12 k-points, bands at 21 k-points) to 7.5 min (100 atoms, 8 k-points, bands at 15 k-points) on 16 vCPUs (Intel Xeon), summing to 9.7 min.", "Our DFT code, r²SCAN single point with band energies, 2 runs (20 atoms, bands at 1 k-point): 25 s (18 k-points) and 45 s (36 k-points) on 4 vCPUs (Intel Xeon).", "Our DFT code, HSE06 single point, 2 runs: 19 min (20 atoms, 36 k-points) and 64 min (60 atoms, 5 k-points, cell with vacuum) on 32 vCPUs (Intel Xeon).", "Our DFT code, HSE06 single point, 2 runs (20 atoms, 8 k-points, cell with vacuum): 3.3 to 3.7 min each on 16 vCPUs (Intel Xeon).", "Together these used 55 vCPU-hours.", "These runs were for 3 cuts of its faces together."]}}